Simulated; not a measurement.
{"formula": "ZnScInSe3", "space_group": "P2_1/m", "property": "effective masses", "method": {"name": "r²SCAN+rVV10 without spin–orbit coupling or phonons, as the bare bands' conductivity masses, averaged over each edge's carriers at 300 K", "program": "The DFT code and BoltzTraP2 26.3.1", "known_error": "In our tests against HSE06 with spin–orbit coupling, r²SCAN's mean masses were 8% off for the electrons of 12 semiconductors and 13% off for the holes of nine, which were mostly too light."}, "notes": ["A carrier's mass is the harmonic mean over directions.", "The distance to the next band is the least at one k-point, among the states within 0.1 eV of the edge.", "Spin–orbit coupling on its heavy atoms can change the masses markedly.", "Coordinates of k are in the reciprocal axes of the conventional cell."], "caution": "The crystal's structure or ground state is in some doubt; see the notes after the results.", "structure": {"cell": {"a": 7.894, "b": 3.909, "c": 10.412, "beta": 110.56}, "sites": [["Zn", "2e", 0.0724, 0.25, 0.1125], ["Sc", "2e", 0.6897, 0.25, 0.639], ["In", "2e", 0.2856, 0.25, 0.7892], ["Se", "2e", 0.0653, 0.25, 0.3425], ["Se", "2e", 0.5554, 0.25, 0.3678], ["Se", "2e", 0.7619, 0.25, 0.9283]], "relaxed_in": "r²SCAN+rVV10", "starting_structure": "a calculated one from the Open Quantum Materials Database"}, "values": {"electron_mass_mₑ": 0.74, "electron_masses_by_direction_mₑ": {"along b": 0.51, "at 2° from [10−1]": 0.62, "at 19° from [101]": 2.2}, "electron_density_of_states_mass_mₑ": 1.4, "effective_density_of_conduction_states_at_300_K_per_cm3": 4.2e+19, "conduction_bottom_at": "near k = (0, 0.47, 0)", "distance_to_the_next_conduction_band_eV": 0.0, "hole_mass_mₑ": 0.65, "hole_masses_by_direction_mₑ": {"at 9° from a": 0.4, "along b": 0.91, "at 9° from the normal to the ab plane": 0.97}, "hole_density_of_states_mass_mₑ": 1.1, "effective_density_of_valence_states_at_300_K_per_cm3": 2.8e+19, "valence_top_at": "near k = (0.42, 0, −0.25)", "distance_to_the_next_valence_band_eV": 0.51}, "ground_state": {"method": "r²SCAN+rVV10", "program": "dft", "energy_above_hull_meV_per_atom": 85, "magnetic_order": "none"}, "notes_on_the_results": {"notes": ["The remaining notes are on the crystal's structure and ground state.", "At its size, the gap in r²SCAN+rVV10 is typically 20 to 40% too narrow, by our tests, and can be under half the real one."]}, "run_times": {"this_property": ["r²SCAN+rVV10 single point with band energies, 6 runs (12 atoms, 36 k-points): from 10 s (bands at 278 k-points) to 29 s (bands at 320 k-points) on 16 vCPUs, summing to 1.8 min.", "r²SCAN+rVV10 single point with band energies (12 atoms, 36 k-points, bands at 2 k-points): 15 s on 4 vCPUs (Intel Xeon).", "BoltzTraP2, band interpolation and Boltzmann transport (12 atoms, 4 bands, 788 irreducible k-points): 27 s on 4 vCPUs (AMD EPYC).", "Together these used 31 vCPU-minutes."]}}